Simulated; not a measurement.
{"formula": "Ti3ZnO", "space_group": "Cmcm", "property": "electron–phonon coupling and superconductivity", "method": {"name": "Harmonic phonons and their coupling to the electrons by linear response in r²SCAN, without spin–orbit coupling, and then the isotropic Eliashberg equations, with an assumed μ* of 0.13, the conventional value (arXiv:cond-mat/9604124), which we take at the phonons' root mean square energy", "program": "dft", "known_error": "In our tests on 39 superconductors it gave 0.3 to 5.5 times the measured transition temperature, and typically 1.3 times, on 20 its λ was typically 1.5 times the value inferred from experiment, and a few metals that hardly superconduct, or don't, got transitions of up to 12 K."}, "notes": ["The mesh of phonons stands for a supercell 12 Å wide. The electrons' smearing of 0.4 eV, with which the phonons were calculated, can hide a weak charge-density wave. For the sums over the Fermi surface, the phonons and their coupling were interpolated onto a much denser mesh.", "Our own script gets the gap at 0 K, which is Δ and not 2Δ, from the isotropic transition by Mitrović's fit, the coherence length from that gap, and the penetration depth from λ and the plasma energy, as means over directions for a crystal without defects."], "caution": "Some of these results are doubtful; see the notes after them.", "values": {"electron_phonon_coupling_lambda": 0.41, "lambda_by_the_element_that_moves": {"Ti": 0.26, "Zn": 0.12, "O": 0.04}, "three_lowest_branches_share_of_lambda_percent": 21, "most_strongly_coupled_share_of_the_zone_that_gives_half_of_lambda_percent": 36, "superconducting_temperature_K": 0.56, "superconducting_temperature_at_other_mu_star_K": {"0.10": 1.3, "0.16": 0.2}, "superconducting_temperature_anisotropic_K": 0.59, "superconducting_temperature_by_mcmillans_formula_K": 0.65, "superconducting_temperature_by_allen_and_dynes_formula_K": 0.66, "superconducting_gap_meV": 0.085, "london_penetration_depth_nm": 70, "coherence_length_nm": 540, "sommerfeld_coefficient_with_phonon_enhancement_mJ_per_K2_per_mol_of_formula_units": 9.9, "states_of_both_spins_at_fermi_level_per_eV_per_atom": 0.6, "plasma_energy_eV": 3.4, "root_mean_square_fermi_speed_1e6_m_per_s": 0.31, "coupling_weighted_logarithmic_mean_phonon_energy_meV": 24, "coupling_weighted_root_mean_square_phonon_energy_meV": 29, "lambda_times_mean_square_phonon_energy_meV2": 360, "phonon_energy_below_which_half_of_lambda_lies_meV": 26, "highest_phonon_energy_meV": 66}, "structure": {"cell": {"a": 3.078, "b": 10.456, "c": 8.321}, "sites": [["Ti", "4c", 0, 0.0411, 0.25], ["Ti", "8f", 0, 0.3711, 0.0384], ["Zn", "4c", 0, 0.7488, 0.25], ["O", "4a", 0, 0, 0]], "relaxed_in": "r²SCAN", "starting_structure": "a calculated one from the Open Quantum Materials Database"}, "ground_state": {"method": "r²SCAN", "program": "dft", "energy_above_hull_meV_per_atom": 0, "magnetic_order": "none"}, "notes_on_the_results": {"notes": ["The anisotropic transition temperature is from equations that let the gap vary over the Fermi surface, and follow the density of states away from the Fermi level. At a quarter of that temperature, the middle 90% of the states at the Fermi level have gaps of 0.066 to 0.104 meV, a spread of 44% of their mean. With a transition under 1 K, that spread is unsure, and isn't among the values.", "With an eighth of the points on the mesh for the Fermi surface, λ comes out within 1%, and the transition within 0.1 K. The full mesh's density of states is within 3% of the converged one. The phonons' own mesh wasn't refined. At q = (0, 0, 0.5), q = (0, 1, 0.5) and q = (0.5, 0.5, 0) in the reciprocal axes of the cell that is given, where a distortion would double the primitive cell, the phonons are merely interpolated, so an instability there could be missed."]}, "run_times": {"this_property": ["r²SCAN single point, 2 runs (10 atoms): 5 s (80 k-points) and 18 s (648 k-points) on 4 vCPUs.", "r²SCAN relaxation (10 atoms, 288 k-points, 3 steps): 25 s on 4 vCPUs (Intel Xeon Platinum 8488C).", "r²SCAN DFPT electron–phonon coupling with its ground state, Boltzmann resistivity and Eliashberg equations (10 atoms, 324 k-points, 12-point q-mesh, 6,144-point fine k- and q-mesh): 3.5 h on 60 vCPUs (Intel Xeon).", "Together these used 213 vCPU-hours."]}}